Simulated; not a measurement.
{"material": "amorphous SiO₂/largely crystalline HfO₂ with an oxide layer of 50% Ba and 50% Ta", "family": "dipole layers between amorphous silica and largely crystalline hafnia", "design": {"dopant": "Ta", "codopant": "Ba", "share": 50}, "added_cations_1e14_per_cm2": {"Ba": 3.63, "Ta": 3.63}, "method": "Learned potentials made this structure. NEP89 quenched the two films, and PET-MAD relaxed them, and then, with every mass set to 25 u, melted the middle of the stack at 5000 K, held it at 3200 K for 4.5 ps, cooled it to 1400 K in 9 ps and then to 100 K, and relaxed it. r²SCAN at 500 eV (PAW, Γ point, dipole correction) then relaxed it for up to 12 steps, towards 0.12 eV/Å. Atoms tagged 0 stayed where the potentials put them, and those tagged 2 moved as one body. The undoped stacks' and crystalline oxides' values were calculated beforehand in the DFT code, with the same PAW files. A threshold shift is the vacuum step of a blank, which is the same stack with a layer of HfO₂, less this stack's.", "check_against_measurements": "This method missed its check: for six elements, differences between mean shifts were 0.32 V off, where 0.25 was allowed and predicting no change gives 0.44. That supports a large change's direction, and not its size. The other quantities are unchecked. No measured shift was compared for Ba.", "limits": "There is no silicon channel, gate metal or fixed charge, and the layer was put at the interface by hand. The potentials have no explicit long-range electrostatics. PET-MAD's energies favour large dipoles more than r²SCAN's do, so it probably exaggerates differences between layers. The slab's free faces can set its gap. The melt's height is fixed by an assumed volume for each oxide, which the added thickness mostly repeats.", "note": "This is one small glass. Its step scatters from glass to glass by 0.6 to 1.2 V, depending on the layer, so only the mean of many is a prediction. A state's shares are as the DFT code divides it among the atoms, and another division would give other shares.", "zero_of_the_shifts": "The blank only adds HfO₂ to HfO₂, which should shift nothing, yet its vacuum step lies 0.26 ± 0.05 V from that of the stack with no layer, for an unknown cause. So the zero of these shifts is unsure by about that much, and those from the blank were mostly more negative than the measured ones.", "threshold_shift_of_all_cells_V": {"mean": -0.731, "standard_error": 0.082, "cells": 128, "mean_from_the_stack_with_no_layer": -0.466}, "r2SCAN": {"vacuum_step_hafnia_less_silica_eV": -0.327, "slab_gap_eV": 4.412, "highest_filled_state_shares": {"Si": 0.0, "O": 0.96, "Hf": 0.04, "Ba": 0.0, "Ta": 0.0}, "lowest_empty_state_shares": {"Si": 0.08, "O": 0.47, "Hf": 0.05, "Ba": 0.08, "Ta": 0.32}, "threshold_shift_V": -1.648, "largest_force_left_eV_per_angstrom": 0.117, "dopants": {"Ba": {"effective_coordination_number": 5.63, "oxygen_bond_angstrom": 2.718, "share_of_its_oxygens_on_Si": 0.32, "share_of_its_oxygens_on_Hf": 0.47}, "Ta": {"effective_coordination_number": 5.15, "oxygen_bond_angstrom": 1.947, "share_of_its_oxygens_on_Si": 0.19, "share_of_its_oxygens_on_Hf": 0.44}}, "Si_O_Si_bridges": 45, "oxygens_on_one_Si": 6, "O_O_bonds": 0}, "structure_from_the_learned_potentials": {"cell_angstrom": [10.5, 10.5, 30.0], "elements": "Si Si O O O Si O Si Si O O Si O O Si O O O O O O Si O O Si Si Si Si O O O Si O O O O Si O Si O O O O O Si O O O Si O O Si O Si O O Si O O O Si O Si O O O O O Si O Si O O O O Hf O Hf O Hf O O Hf O Hf Hf O O Hf O O O Hf O Hf O Hf O O O Hf O Hf O Hf Hf O Hf O O O O O O O O O O O O Hf O O O O Hf Hf O O Hf O O O Hf Hf Hf O Hf O O Hf O O O O Ba O O O Ba O O O O Ta Ta Ba Ta Ta O O O O O Ba O", "tags": "0110110001000111101101101011110110011101111111001001001110100000110001002121111122221222211212122111112211122121112121212212121212222122211122111111111111111111111111", "positions_angstrom": [[5.265, 9.789, 6.38], [7.55, 5.756, 9.421], [7.781, 7.882, 12.128], [4.364, 3.748, 6.784], [8.606, 5.237, 10.565], [1.957, 5.803, 12.193], [2.082, 4.79, 7.435], [4.171, 7.804, 8.393], [0.012, 1.104, 7.106], [3.504, 9.792, 12.079], [4.382, 6.175, 8.112], [0.307, 8.926, 6.115], [2.952, 1.602, 7.589], [7.729, 1.876, 12.592], [8.792, 8.902, 11.35], [4.74, 6.437, 14.863], [3.557, 2.078, 12.149], [5.263, 8.869, 7.757], [9.876, 3.197, 11.56], [9.96, 9.011, 12.458], [6.665, 4.502, 8.905], [4.143, 3.599, 12.108], [1.761, 2.924, 9.344], [0.81, 10.486, 6.218], [9.868, 9.961, 13.842], [8.231, 9.89, 6.352], [3.725, 8.275, 11.495], [6.447, 7.017, 11.869], [1.525, 5.8, 13.704], [10.101, 0.951, 13.16], [0.596, 0.721, 8.605], [5.592, 5.285, 14.201], [6.601, 4.413, 15.163], [3.448, 6.298, 5.744], [4.139, 8.991, 5.453], [5.104, 7.821, 12.217], [3.928, 0.706, 11.369], [7.406, 2.218, 10.119], [2.056, 1.378, 8.923], [3.035, 4.689, 11.696], [9.301, 8.248, 9.957], [9.037, 3.357, 17.316], [6.492, 6.654, 10.286], [4.738, 4.002, 13.555], [10.06, 4.487, 10.542], [5.567, 0.694, 11.275], [1.498, 8.148, 5.324], [10.365, 4.466, 8.911], [9.294, 2.313, 12.872], [6.758, 9.815, 5.693], [2.825, 8.132, 7.534], [6.194, 3.216, 9.734], [8.307, 6.558, 8.204], [2.994, 7.885, 5.927], [3.987, 8.231, 9.913], [3.01, 0.663, 10.015], [7.153, 1.106, 11.281], [8.932, 0.849, 6.743], [8.026, 10.279, 11.011], [9.318, 9.075, 5.426], [3.603, 5.219, 7.004], [0.397, 2.699, 6.996], [4.455, 2.186, 7.391], [5.073, 0.924, 6.554], [5.355, 3.675, 11.032], [0.595, 5.508, 11.276], [5.297, 2.321, 8.79], [10.45, 8.149, 7.533], [1.056, 3.74, 8.105], [6.572, 5.812, 12.95], [9.045, 8.014, 8.363], [8.076, 9.159, 7.785], [2.07, 5.721, 24.616], [2.116, 1.788, 20.818], [9.066, 5.721, 24.613], [7.878, 10.316, 16.688], [7.812, 0.497, 18.575], [3.814, 5.969, 20.503], [2.22, 7.134, 20.781], [7.455, 0.632, 20.498], [9.059, 2.911, 24.672], [2.064, 0.47, 24.622], [0.317, 1.762, 24.25], [0.321, 0.509, 22.667], [9.116, 3.51, 19.33], [9.072, 9.6, 23.153], [9.07, 0.472, 24.624], [0.316, 3.235, 22.864], [3.818, 7.01, 24.249], [1.832, 8.354, 17.086], [5.467, 4.576, 20.994], [5.567, 8.16, 24.676], [7.092, 5.895, 20.556], [5.563, 0.47, 24.609], [2.106, 8.504, 19.188], [7.325, 0.503, 22.666], [2.068, 4.348, 23.145], [9.06, 5.096, 20.89], [2.054, 4.568, 20.998], [9.462, 9.064, 17.037], [5.316, 3.335, 19.236], [5.735, 9.784, 20.811], [9.063, 4.346, 23.147], [7.304, 5.757, 22.666], [0.5, 6.002, 20.579], [3.835, 0.682, 20.433], [8.556, 2.249, 20.734], [5.561, 4.35, 23.149], [2.07, 2.913, 24.673], [7.328, 7.349, 19.217], [2.068, 8.163, 24.675], [1.556, 3.114, 17.209], [2.04, 9.775, 20.97], [4.053, 3.63, 16.204], [7.322, 8.481, 22.864], [4.476, 1.399, 15.161], [5.563, 5.718, 24.627], [7.131, 1.349, 15.569], [3.806, 0.501, 22.661], [0.345, 4.712, 19.046], [5.568, 9.592, 23.145], [5.56, 2.911, 24.673], [3.902, 7.281, 18.777], [3.819, 8.477, 22.856], [9.137, 10.004, 21.01], [3.813, 1.761, 24.242], [1.971, 3.211, 19.344], [3.815, 3.225, 22.848], [5.628, 1.809, 20.492], [7.317, 7.01, 24.251], [0.321, 8.481, 22.854], [0.322, 5.758, 22.662], [7.31, 3.231, 22.854], [0.387, 0.548, 20.507], [0.32, 7.014, 24.244], [2.069, 9.599, 23.147], [3.822, 5.754, 22.665], [5.555, 8.477, 19.169], [7.201, 4.455, 19.131], [6.097, 2.656, 17.55], [7.313, 1.764, 24.245], [9.073, 8.161, 24.676], [3.688, 4.59, 19.0], [3.657, 2.074, 18.877], [3.843, 9.773, 19.01], [2.548, 5.781, 16.21], [6.279, 9.144, 17.226], [5.442, 7.119, 20.811], [0.629, 9.514, 14.773], [4.251, 9.243, 15.58], [8.499, 9.725, 14.637], [0.241, 7.468, 19.309], [0.867, 10.152, 18.728], [1.528, 2.674, 14.72], [0.648, 9.93, 16.72], [10.325, 3.155, 15.973], [9.104, 6.63, 17.534], [2.801, 2.196, 15.932], [5.857, 2.692, 15.751], [10.482, 5.029, 15.87], [0.177, 2.174, 19.332], [10.145, 1.094, 16.357], [2.508, 7.293, 11.802], [2.389, 0.432, 16.494], [9.494, 5.945, 13.652], [9.365, 3.254, 14.194]]}, "structure_after_r2SCAN": {"cell_angstrom": [10.5, 10.5, 30.0], "elements": "Si Si O O O Si O Si Si O O Si O O Si O O O O O O Si O O Si Si Si Si O O O Si O O O O Si O Si O O O O O Si O O O Si O O Si O Si O O Si O O O Si O Si O O O O O Si O Si O O O O Hf O Hf O Hf O O Hf O Hf Hf O O Hf O O O Hf O Hf O Hf O O O Hf O Hf O Hf Hf O Hf O O O O O O O O O O O O Hf O O O O Hf Hf O O Hf O O O Hf Hf Hf O Hf O O Hf O O O O Ba O O O Ba O O O O Ta Ta Ba Ta Ta O O O O O Ba O", "tags": "0110110001000111101101101011110110011101111111001001001110100000110001002121111122221222211212122111112211122121112121212212121212222122211122111111111111111111111111", "positions_angstrom": [[5.265, 9.789, 6.38], [7.545, 5.761, 9.418], [7.782, 7.929, 12.101], [4.364, 3.748, 6.784], [8.604, 5.258, 10.559], [1.972, 5.838, 12.143], [2.082, 4.79, 7.435], [4.171, 7.804, 8.393], [0.012, 1.104, 7.106], [3.516, 9.821, 12.07], [4.382, 6.175, 8.112], [0.307, 8.926, 6.115], [2.952, 1.602, 7.589], [7.767, 1.898, 12.561], [8.809, 8.926, 11.321], [4.822, 6.482, 14.846], [3.56, 2.117, 12.12], [5.263, 8.869, 7.757], [9.893, 3.187, 11.481], [10.022, 9.024, 12.369], [6.665, 4.502, 8.905], [4.136, 3.643, 12.071], [1.77, 2.925, 9.333], [0.81, 10.486, 6.218], [9.961, 9.989, 13.738], [8.231, 9.89, 6.352], [3.727, 8.31, 11.472], [6.456, 7.056, 11.839], [1.597, 5.874, 13.665], [10.17, 0.974, 13.045], [0.596, 0.721, 8.605], [5.629, 5.318, 14.152], [6.676, 4.443, 15.063], [3.448, 6.298, 5.744], [4.139, 8.991, 5.453], [5.099, 7.837, 12.192], [3.939, 0.736, 11.362], [7.414, 2.218, 10.09], [2.056, 1.378, 8.923], [3.037, 4.724, 11.609], [9.308, 8.25, 9.941], [9.104, 3.401, 17.174], [6.494, 6.689, 10.254], [4.71, 4.088, 13.508], [10.057, 4.509, 10.53], [5.581, 0.718, 11.276], [1.498, 8.148, 5.324], [10.365, 4.466, 8.911], [9.341, 2.329, 12.808], [6.758, 9.815, 5.693], [2.825, 8.132, 7.534], [6.2, 3.216, 9.73], [8.307, 6.558, 8.204], [2.994, 7.885, 5.927], [4.012, 8.285, 9.893], [3.022, 0.675, 10.007], [7.172, 1.12, 11.266], [8.932, 0.849, 6.743], [8.04, 10.298, 10.973], [9.318, 9.075, 5.426], [3.603, 5.219, 7.004], [0.397, 2.699, 6.996], [4.455, 2.186, 7.391], [5.073, 0.924, 6.554], [5.371, 3.687, 11.022], [0.582, 5.531, 11.271], [5.297, 2.321, 8.79], [10.45, 8.149, 7.533], [1.056, 3.74, 8.105], [6.591, 5.835, 12.889], [9.045, 8.014, 8.363], [8.076, 9.159, 7.785], [2.164, 5.849, 24.466], [2.215, 1.892, 20.676], [9.16, 5.849, 24.462], [7.932, 10.315, 16.556], [7.863, 0.48, 18.434], [3.905, 6.073, 20.355], [2.318, 7.243, 20.635], [7.529, 0.728, 20.353], [9.153, 3.039, 24.522], [2.159, 0.598, 24.472], [0.411, 1.89, 24.1], [0.415, 0.637, 22.516], [9.194, 3.63, 19.18], [9.167, 9.728, 23.002], [9.165, 0.6, 24.474], [0.41, 3.363, 22.714], [3.912, 7.138, 24.098], [1.943, 8.445, 16.941], [5.557, 4.687, 20.833], [5.662, 8.288, 24.525], [7.183, 6.012, 20.41], [5.658, 0.598, 24.458], [2.212, 8.601, 19.053], [7.42, 0.631, 22.516], [2.163, 4.476, 22.995], [9.153, 5.209, 20.728], [2.145, 4.681, 20.85], [9.556, 9.121, 16.901], [5.405, 3.445, 19.08], [5.811, 9.897, 20.676], [9.158, 4.474, 22.996], [7.398, 5.885, 22.516], [0.597, 6.106, 20.427], [3.934, 0.787, 20.281], [8.55, 2.389, 20.54], [5.655, 4.478, 22.999], [2.164, 3.041, 24.523], [7.445, 7.487, 19.111], [2.162, 8.291, 24.524], [1.628, 3.177, 17.085], [2.139, 9.881, 20.814], [4.186, 3.666, 16.175], [7.417, 8.609, 22.713], [4.577, 1.46, 15.051], [5.657, 5.846, 24.477], [7.235, 1.376, 15.451], [3.9, 0.629, 22.511], [0.446, 4.817, 18.888], [5.663, 9.72, 22.995], [5.655, 3.039, 24.523], [3.997, 7.377, 18.624], [3.913, 8.605, 22.705], [9.232, 10.137, 20.869], [3.907, 1.889, 24.092], [2.057, 3.306, 19.22], [3.909, 3.353, 22.697], [5.705, 1.924, 20.334], [7.411, 7.138, 24.1], [0.415, 8.609, 22.703], [0.417, 5.886, 22.511], [7.405, 3.359, 22.704], [0.486, 0.641, 20.365], [0.415, 7.142, 24.094], [2.164, 9.727, 22.997], [3.916, 5.882, 22.514], [5.647, 8.574, 19.041], [7.281, 4.604, 18.952], [6.249, 2.656, 17.474], [7.408, 1.892, 24.094], [9.167, 8.288, 24.526], [3.762, 4.691, 18.849], [3.74, 2.172, 18.727], [3.95, 9.876, 18.854], [2.633, 5.833, 16.208], [6.352, 9.144, 17.04], [5.524, 7.232, 20.658], [0.737, 9.57, 14.649], [4.267, 9.259, 15.496], [8.584, 9.745, 14.513], [0.352, 7.565, 19.147], [0.957, 10.25, 18.579], [1.656, 2.767, 14.601], [0.73, 10.008, 16.603], [10.434, 3.216, 15.878], [9.163, 6.712, 17.414], [2.913, 2.26, 15.819], [5.974, 2.712, 15.68], [10.559, 5.093, 15.777], [0.246, 2.286, 19.234], [10.256, 1.166, 16.207], [2.498, 7.327, 11.712], [2.478, 0.514, 16.38], [9.547, 6.009, 13.623], [9.453, 3.287, 14.107]]}, "run_times": ["melt and quench of 2 cells with the learned potential PET-MAD, 64 runs (166 atoms): 1,967 to 9,373 s each on 4 vCPUs (AMD EPYC, Intel Xeon).", "r²SCAN relaxation, 128 runs (166 atoms): 128 to 1,095 s each on 16 vCPUs (AMD EPYC, Intel Xeon).", "HSE06 single point, 4 runs (166 atoms): 546 to 1,048 s each on 16 vCPUs (AMD EPYC, Intel Xeon)."]}